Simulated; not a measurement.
{"property": "core-level binding energies and their shifts (XPS)", "surface": "hydroxylated anatase TiO₂(001), with 4.7 terminal OH per nm²", "species": "SiMe3(NEt2) ((diethylamino)trimethylsilane), after a reaction on the surface. It has become C7H20NSi (with H from the slab, with no bond to the surface). Within the slab 1 O–H bond opened.", "structure_from": "r²SCAN+rVV10 in our DFT code relaxed it, after a search with a learned potential. That search was for the whole adsorbate and met this product on the way, so other products may lie lower, and the barrier to it wasn't calculated. In that functional it lies at -1.32 eV from the clean slab and the free adsorbate.", "series": ["Core levels of the products of the adsorption of trimethylsilyl compounds, Me3SiX, on hydroxylated anatase TiO₂(001), with 4.7 terminal OH per nm², changing the group X", "Core levels of the products of the adsorption of SiMe3(NEt2) on hydroxylated crystalline oxides, changing the oxide"], "slab": "The slab was cut from the bulk crystal, with 4 trilayers, of which the lowest 2 are held. Split water has opened every third row of its Ti–O–Ti bridges, at places that were sought with the learned potential PET-MAD and ranked in r²SCAN+rVV10. Its back has the same ending, which is held too. Here its cell has 31 H, 78 O, 36 Ti, Si, 7 C and N in all, on 1.28 nm², which makes 0.78 of the added species per nm². The spacing of the opened rows is this cell's, and the slab leaves out the real clean face's reconstruction. One OH in six gives no hydrogen bond.", "definition": "A binding energy is the energy that takes one electron out of that atom's core shell, with the other electrons relaxed and the nuclei held, as in the main line of an X-ray photoelectron spectrum (XPS). It counts from the clean face's vacuum level, with the substrate's own lines held where they are on the clean face, as spectra are aligned in practice. A measured spectrum counts from the sample's Fermi level, and so lies several eV lower, so it's the distances between the lines here, the substrate's included, that compare with one. A shift is this line less the other, so that a positive one is a higher binding energy. Its initial-state part is the change in the depth of the shell's Kohn–Sham level without a hole, and its final-state part is the rest, which is negative where the hole is better screened. Satellites, multiplets and vibrations are left out.", "method": "Plane-wave PAW DFT in VASP 6.6.1, in r²SCAN, HSE06 and PBEsol, all on that one structure, with a cutoff of 450 eV, real-space projectors, Gaussian smearing of 0.05 eV, a shifted 2×2 mesh, and the Coulomb kernel cut off across the vacuum. The PAW files are H, O, Ti_sv, Si_GW, C and N_GW. Each energy is the difference of two self-consistent total energies, with and without the hole (ΔSCF). The hole is spherical and has no spin, and the rest of the core is frozen. The runs have no spin. The electron leaves the slab. Our own classical correction turns the thin slab, with a hole in every cell, into a thick solid with one hole. It treats the hole as a charge in a layered dielectric (after Komsa and Pasquarello, Phys. Rev. Lett. 110, 095505, 2013), whose permittivity is the slab's own answer to a field in r²SCAN. With a hole the bands' fillings are held, with few or no empty bands, so VASP's warnings of too few bands and of their order are expected. The energy is minimised until a step gains under 3 meV, or for at most 16 steps (twice, if those still gain over 30), in PBEsol from the ground state's orbitals, and then in each other functional from the last one's. That aims at the state which grows out of the ground state, though where the hole pulls an empty level down, electrons can drift into it. HSE06 took one point of that mesh, plus r²SCAN's change from there to the whole mesh. Charges are Bader's, from critic2, and count the hole's own. They're only a rough guide to a shift, since a hole makes its atom's basin swell, and the border between two atoms of one element moves easily. So a species' gain of Bader electrons overstates what the hole draws from the slab, most of all where its atom is bonded to the surface. A bond here is a distance within about 0.4 Å of the sum of two covalent radii. For H that is 0.3 Å, so a line's fragment may be named without an H that bridges to the surface.", "scale": "The calculation gives only differences, so each functional is made to match one measured line of each element, which no shift depends on: Si 2p3/2 at 107.1 eV in SiH4 gas (our estimate from the 107.3 eV that Ozaki et al., 2016 give for Si 2p, which we take for the doublet's centre); N 1s at 405.52 eV in NH3 gas (as given by Jana and Herbert, 2023); C 1s at 290.84 eV in CH4 gas (as given by Wang and Chong, 2025); O 1s at 539.9 eV in H2O gas (as given by Ozaki et al., 2016); Ti 2p3/2 at 453.8 eV from the Fermi level in titanium (as given by the X-Ray Data Booklet), with HSE06 made to match r²SCAN on TiCl4 gas instead. ", "known_errors": "Our lab check was on OH, water and small molecules on oxides, half of them on TiO₂. r²SCAN missed 14 measured shifts between two lines of one element in one sample by 0.30 eV on average, or 11% of their mean size (HSE06 by 0.31 eV and PBEsol by 0.29 eV), and by 1.1 at most, and had the right sign in 14 of the 14 of 0.2 eV or more. It missed 4 distances between lines of unlike elements by 0.34 eV on average, or 0.16% (HSE06 by 0.26 eV and PBEsol by 0.53 eV), and by 0.5 at most. That met our own marks. It had no case like this one, with such a species on this sort of substrate, so these values' errors may be larger. The scale of Ti is set in a metallic crystal, and carries over to other materials less well. On such scales r²SCAN's binding energies of gases were off from measurements by -0.1 to +0.1 eV for Sn, -1.2 to -0.3 eV for Ti, -1.1 to -0.3 eV for Cr, +0.3 to +0.4 eV for Fe and +0.2 to +0.9 eV for Co (at most 0.3%), and no other element was tested. A distance between such a line and another element's has that error too, and shifts between like compounds should be surer. On the molecules by which we chose the PAW files, r²SCAN's shifts differed on average from those of all-electron PySCF, whose whole core relaxes, by 0.18 eV for Si (7%; 6 molecules; 0.11 eV in the final-state part alone), 0.04 eV for N (1%; 8 molecules; 0.02 eV in the final-state part alone), 0.05 eV for C (1%; 10 molecules; 0.03 eV in the final-state part alone), 0.03 eV for O (2%; 8 molecules; 0.05 eV in the final-state part alone) and 0.09 eV for Ti (3%; 3 molecules; 0.10 eV in the final-state part alone). In tests on a few insulators and semiconductors, a line moved by 0.03 eV on average and 0.16 at most with the holes twice as far apart, at the same coverage (21 holes, in PBEsol); by 0.03 eV on average and 0.10 at most with a thicker slab (9 holes, in PBEsol); by 0.01 eV on average and 0.08 at most with a finer k-mesh (15 holes, in PBEsol); by 0.03 eV on average and 0.13 at most with a cutoff of 600 eV and exact projectors (9 holes, in r²SCAN). Between our thin slabs of one compound, the distance of the substrate's own lines from each other varies by up to about 0.4 eV (0.7 in SrTiO₃). No shift of a surface species from a free molecule was checked against measurements, and such a one also has the error of the face's vacuum level. The lines are for this coverage, and include the field of the species in the other cells. In three PBEsol tests outside metals, a quarter of the coverage moved a line by 0.14 to 0.37 eV, or 14 to 27% of the species' change to the vacuum level. A line also depends on its structure: bonds 0.02 Å shorter moved one molecule's Hf 4f by 0.22 eV.", "substrate": {"about": "Its own lines are of a hole on one atom near the clean slab's middle, which is only 5 Å under its outermost atoms, moved by their initial-state shifts to the mean of that element's atoms there.", "binding_energy_eV": {"Ti 2p3/2": {"r²SCAN": 463.5, "HSE06": 463.84, "PBEsol": 463.03}, "O 1s": {"r²SCAN": 535.65, "HSE06": 535.76, "PBEsol": 535.69}}, "standard_deviation_of_those_atoms'_levels_in_r²SCAN_eV": {"Ti": 0.06, "O": 0.12}, "electronic_permittivity_in_the_slab's_middle_in_r²SCAN": 5.6, "change_of_the_vacuum_level_from_the_clean_face's_in_r²SCAN_eV": -1.72}, "lines": [{"line": "Si 2p3/2", "atom": "Si1", "which_is": "Si in C7H20NSi (which has no bond to the surface), bonded to 3 C and N", "atoms_like_it_with_itself": 1, "bond_lengths_ang": {"C": [1.85, 1.85, 1.87], "N": [1.86]}, "height_over_the_clean_face's_outermost_heavy_atom_ang": 2.7, "binding_energy_eV": {"r²SCAN": 107.29, "HSE06": 107.37, "PBEsol": 107.21}, "shifts": [{"from": "free SiMe3(NEt2)'s Si bonded to N and 3 C", "eV": {"r²SCAN": 1.53, "HSE06": 1.58, "PBEsol": 1.45}, "initial-state_part_in_r²SCAN_eV": 2.43, "final-state_part_in_r²SCAN_eV": -0.9}], "in_r²SCAN": {"bader_charge_without_and_with_the_hole_e": [2.83, 1.97], "species'_gain_of_bader_electrons_with_the_hole": 0.07, "correction_for_the_hole's_images_already_included_eV": 3.11}}, {"line": "N 1s", "atom": "N2", "which_is": "N in C7H20NSi (which has no bond to the surface), bonded to H, 2 C and Si", "atoms_like_it_with_itself": 1, "bond_lengths_ang": {"H": [1.07], "C": [1.5, 1.5], "Si": [1.86]}, "hydrogen_bonds": ["donated to O, 1.59 Å from the H"], "height_over_the_clean_face's_outermost_heavy_atom_ang": 2.3, "binding_energy_eV": {"r²SCAN": 406.39, "HSE06": 406.53, "PBEsol": 406.42}, "shifts": [{"from": "free SiMe3(NEt2)'s N bonded to 2 C and Si", "eV": {"r²SCAN": 3.01, "HSE06": 3.09, "PBEsol": 2.88}, "initial-state_part_in_r²SCAN_eV": 4.05, "final-state_part_in_r²SCAN_eV": -1.04}], "in_r²SCAN": {"bader_charge_without_and_with_the_hole_e": [-1.44, -1.33], "species'_gain_of_bader_electrons_with_the_hole": 0.11, "correction_for_the_hole's_images_already_included_eV": 3.05}}, {"line": "C 1s", "atom": "C3", "which_is": "C in C7H20NSi (which has no bond to the surface), bonded to 3 H and Si", "atoms_like_it_with_itself": 2, "bond_lengths_ang": {"H": [1.09, 1.09, 1.09], "Si": [1.85]}, "height_over_the_clean_face's_outermost_heavy_atom_ang": 1.9, "binding_energy_eV": {"r²SCAN": 290.21, "HSE06": 290.27, "PBEsol": 290.19}, "shifts": [{"from": "free SiMe3(NEt2)'s C bonded to 3 H and Si", "eV": {"r²SCAN": 0.63, "HSE06": 0.68, "PBEsol": 0.56}, "initial-state_part_in_r²SCAN_eV": 1.65, "final-state_part_in_r²SCAN_eV": -1.02}], "in_r²SCAN": {"bader_charge_without_and_with_the_hole_e": [-0.79, -1.43], "species'_gain_of_bader_electrons_with_the_hole": 0.06, "range_of_the_like_atoms'_initial-state_shifts_from_this_one_eV": [0.0, 0.06], "correction_for_the_hole's_images_already_included_eV": 3.02}}, {"line": "C 1s", "atom": "C4", "which_is": "C in C7H20NSi (which has no bond to the surface), bonded to 3 H and Si", "atoms_like_it_with_itself": 1, "bond_lengths_ang": {"H": [1.09, 1.09, 1.09], "Si": [1.87]}, "height_over_the_clean_face's_outermost_heavy_atom_ang": 4.5, "binding_energy_eV": {"r²SCAN": 290.96, "HSE06": 291.03, "PBEsol": 290.94}, "shifts": [{"from": "free SiMe3(NEt2)'s C bonded to 3 H and Si", "eV": {"r²SCAN": 1.39, "HSE06": 1.44, "PBEsol": 1.31}, "initial-state_part_in_r²SCAN_eV": 2.15, "final-state_part_in_r²SCAN_eV": -0.76}], "in_r²SCAN": {"bader_charge_without_and_with_the_hole_e": [-0.75, -1.41], "species'_gain_of_bader_electrons_with_the_hole": 0.06, "correction_for_the_hole's_images_already_included_eV": 3.31}}, {"line": "C 1s", "atom": "C5", "which_is": "C in C7H20NSi (which has no bond to the surface), bonded to 2 H, N and C", "atoms_like_it_with_itself": 2, "bond_lengths_ang": {"H": [1.09, 1.09], "N": [1.5], "C": [1.51]}, "height_over_the_clean_face's_outermost_heavy_atom_ang": 2.7, "binding_energy_eV": {"r²SCAN": 292.21, "HSE06": 292.3, "PBEsol": 292.15}, "shifts": [{"from": "free SiMe3(NEt2)'s C bonded to 2 H, N and C", "eV": {"r²SCAN": 1.09, "HSE06": 1.15, "PBEsol": 1.0}, "initial-state_part_in_r²SCAN_eV": 2.06, "final-state_part_in_r²SCAN_eV": -0.97}], "in_r²SCAN": {"bader_charge_without_and_with_the_hole_e": [0.28, -0.79], "species'_gain_of_bader_electrons_with_the_hole": 0.08, "range_of_the_like_atoms'_initial-state_shifts_from_this_one_eV": [0.0, 0.12], "correction_for_the_hole's_images_already_included_eV": 3.08}}, {"line": "C 1s", "atom": "C6", "which_is": "C in C7H20NSi (which has no bond to the surface), bonded to 3 H and C", "atoms_like_it_with_itself": 1, "bond_lengths_ang": {"H": [1.09, 1.09, 1.09], "C": [1.51]}, "height_over_the_clean_face's_outermost_heavy_atom_ang": 2.3, "binding_energy_eV": {"r²SCAN": 290.76, "HSE06": 290.8, "PBEsol": 290.71}, "shifts": [{"from": "free SiMe3(NEt2)'s C bonded to 3 H and C", "eV": {"r²SCAN": 0.54, "HSE06": 0.56, "PBEsol": 0.46}, "initial-state_part_in_r²SCAN_eV": 1.52, "final-state_part_in_r²SCAN_eV": -0.98}], "in_r²SCAN": {"bader_charge_without_and_with_the_hole_e": [-0.04, -1.14], "species'_gain_of_bader_electrons_with_the_hole": 0.07, "correction_for_the_hole's_images_already_included_eV": 3.04}}, {"line": "C 1s", "atom": "C7", "which_is": "C in C7H20NSi (which has no bond to the surface), bonded to 3 H and C", "atoms_like_it_with_itself": 1, "bond_lengths_ang": {"H": [1.09, 1.09, 1.09], "C": [1.51]}, "height_over_the_clean_face's_outermost_heavy_atom_ang": 4.3, "binding_energy_eV": {"r²SCAN": 291.7, "HSE06": 291.75, "PBEsol": 291.63}, "shifts": [{"from": "free SiMe3(NEt2)'s C bonded to 3 H and C", "eV": {"r²SCAN": 1.47, "HSE06": 1.51, "PBEsol": 1.38}, "initial-state_part_in_r²SCAN_eV": 2.17, "final-state_part_in_r²SCAN_eV": -0.7}], "in_r²SCAN": {"bader_charge_without_and_with_the_hole_e": [0.07, -1.13], "species'_gain_of_bader_electrons_with_the_hole": 0.06, "correction_for_the_hole's_images_already_included_eV": 3.29}}, {"line": "O 1s", "atom": "O8", "which_is": "surface O bonded to Ti", "atoms_like_it_with_itself": 1, "bond_lengths_ang": {"Ti": [1.72]}, "hydrogen_bonds": ["accepted from O, 1.53 Å from the H", "accepted from O, 2.13 Å from the H", "accepted from N, 1.59 Å from the H"], "height_over_the_clean_face's_outermost_heavy_atom_ang": -0.2, "binding_energy_eV": {"r²SCAN": 535.3, "HSE06": 535.28, "PBEsol": 535.42}, "shifts": [{"from": "the substrate's own line", "eV": {"r²SCAN": -0.35, "HSE06": -0.47, "PBEsol": -0.27}, "initial-state_part_in_r²SCAN_eV": -0.62, "final-state_part_in_r²SCAN_eV": 0.27}], "in_r²SCAN": {"bader_charge_without_and_with_the_hole_e": [-1.11, -0.7], "correction_for_the_hole's_images_already_included_eV": 2.61}}], "agreement_of_the_functionals": {"shifts_whose_sign_they_agree_on": 8, "shifts_whose_sign_they_disagree_on": 0, "their_mean_span": "0.15 eV, or 12% of the shifts' mean size"}, "clean_face's_top_atoms'_binding_energies_in_r²SCAN_eV": ["O bonded to H and Ti, 0.1 Å deep: 536.17", "O bonded to H and Ti, 0.1 Å deep: 536.97", "O bonded to 2 Ti, 0.9 Å deep: 535.73", "O bonded to 3 Ti, 1.9 Å deep: 535.79", "O bonded to 3 Ti, 3.5 Å deep: 535.63"], "structure": {"about": "In Å, with z along the outward normal. The atoms with lines are numbered, and the rest of the species and the slab's nearest atoms follow.", "cell_ang": [[11.325, 0.0, 0.0], [0.0, 11.325, 0.0], [0.0, 0.0, 27.0]], "atoms": ["Si1 0.00 0.00 0.00", "N2 -0.24 1.81 -0.34", "C3 -1.44 -0.84 -0.81", "C4 -0.06 -0.30 1.84", "C5 -1.62 2.29 0.01", "C6 -1.88 3.73 -0.36", "C7 0.89 3.02 1.60", "O8 0.35 2.19 -2.89", "H -0.15 1.88 -1.40", "H -0.88 0.22 2.33", "H 0.87 -0.05 2.35", "H -0.24 -1.37 1.99", "H -2.33 -0.80 -0.18", "H -1.69 -0.43 -1.78", "H -1.20 -1.90 -0.96", "C 1.67 -0.43 -0.68", "H 1.80 -0.08 -1.71", "H 1.77 -1.52 -0.71", "H 2.48 -0.04 -0.07", "C 0.86 2.74 0.11", "H -2.94 3.94 -0.21", "H -1.31 4.44 0.25", "H -1.66 3.93 -1.40", "H -1.77 2.12 1.08", "H -2.31 1.65 -0.54", "H 1.79 2.28 -0.22", "H 0.74 3.66 -0.46", "H -0.04 3.48 1.94", "H 1.07 2.12 2.19", "H 1.70 3.72 1.80", "H 0.25 3.71 -2.83", "Ti 0.15 1.11 -4.22", "H 2.47 2.37 -2.78", "O 0.18 4.72 -2.76", "O 0.12 -0.59 -3.51", "H -3.66 3.18 -2.71", "O -3.54 2.19 -2.72", "O -3.67 -0.52 -3.56", "O 2.03 1.13 -4.76", "O 3.95 -0.52 -3.57", "O -4.04 4.72 -2.83", "O -1.75 1.30 -4.68", "O 3.44 2.30 -2.87", "H -5.00 4.70 -2.65", "O 0.13 1.65 -6.21", "O -1.76 -2.14 -4.74", "Ti -3.64 1.18 -4.18", "O 0.12 -3.82 -3.55", "Ti 3.89 1.14 -4.26", "O -1.79 5.56 -4.60"]}, "run_times": ["the ground state of a slab in VASP, in PBEsol and then r²SCAN, with its answer to a field (154 atoms): 1,051 s on 16 vCPUs (AMD EPYC).", "the ground state of a slab in VASP, in PBEsol and then r²SCAN and then HSE06 (154 atoms): 5,111 s on 16 vCPUs (AMD EPYC).", "a core hole of a slab in VASP, in PBEsol and then r²SCAN, 8 runs (154 atoms): 653 to 955 s each on 16 vCPUs (AMD EPYC, Intel Xeon).", "a core hole of a slab in VASP, in PBEsol and then r²SCAN and then HSE06, 8 runs (154 atoms): 2,189 to 4,179 s each on 16 vCPUs (AMD EPYC, Intel Xeon)."]}